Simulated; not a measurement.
{"formula": "BaSnTeO6", "space_group": "P312", "property": "band gap under pressure", "method": {"name": "r²SCAN, from cells of slightly less and more volume with the shape and atoms relaxed, at 0 K", "program": "dft", "known_error": "In our tests of r²SCAN on nine mostly stiff crystals without moments, the gap's dE/d ln V was on average 1.0 eV from the measured one and its dE/dP 7 meV per GPa, though a soft crystal's error per GPa can be many times that."}, "notes": ["The slopes leave out spin–orbit coupling, which can change them.", "The remaining notes are on the crystal's structure and ground state.", "The gap in r²SCAN is typically 20 to 30% too narrow, by our tests."], "values": {"gap_slope_with_pressure_meV_per_GPa": 45.8, "gap_slope_with_log_volume_eV": -3.95, "least_direct_gap_slope_with_log_volume_eV": -4.15, "hydrostatic_bulk_modulus_GPa": 86.4}, "structure": {"cell": {"a": 5.352, "c": 5.778}, "sites": [["Ba", "1a", 0, 0, 0], ["Sn", "1d", "1/3", "2/3", 0.5], ["Te", "1f", "2/3", "1/3", 0.5], ["O", "6l", 0.3922, 0.0184, 0.6927]], "relaxed_in": "r²SCAN", "starting_structure": "a calculated one, made by putting other elements into a structure from the Materials Project or the Crystallography Open Database and relaxing it with the learned potential PET-OMat"}, "ground_state": {"method": "r²SCAN", "program": "dft", "energy_above_hull_meV_per_atom": 0, "band_gap_eV": 3.52, "band_gap_with_spin_orbit_eV": 3.51, "magnetic_order": "none"}, "notes_on_the_results": {"notes": ["With 2% less and more volume (steps of 0.02 in ln V), and the shape and atoms relaxed, the pressure changes by +1.80 and −1.65 GPa, which is a bulk modulus of 86.4 GPa. Each 1% of volume changes a by 0.18% and c by 0.64%.", "The r²SCAN gap changes by +78 meV when squeezed and by −80 meV when stretched, so dE/d ln V is −3.95 eV and dE/dP is 45.8 meV per GPa.", "The least direct gap changes by +82 meV when squeezed and by −84 meV when stretched, so its dE/d ln V is −4.15 eV and its dE/dP is 48.0 meV per GPa."]}, "run_times": {"this_property": ["r²SCAN relaxation in a fixed cell, 5 runs (9 atoms, 7×7×7 k-mesh): from 7 s (1 step) to 14 s (4 steps) on 16 vCPUs (AMD EPYC), summing to 50 s.", "r²SCAN single point with band energies, 3 runs (9 atoms, 81 k-points, bands at 40 k-points): 13 to 14 s each on 4 vCPUs (AMD EPYC), summing to 41 s.", "Together these used 16 vCPU-minutes."]}}